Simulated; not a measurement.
{"formula": "HfW2Fe9", "space_group": "R-3m", "property": "electric field gradients and quadrupole couplings", "method": {"name": "r²SCAN", "program": "dft", "known_error": "In our tests on 74 crystals, none a known magnet or with a U, 83 quadrupole couplings lay typically 10% from the measured ones, but small ones can be far off, and in four salts with nearly degenerate d orbitals Fe's Mössbauer splittings were mostly 1.6 to 3 times too large."}, "notes": ["The gradients are for atoms at rest. Vzz is the tensor's principal value of largest size. A coupling is the size of eQVzz/h, for the isotope's tabulated quadrupole moment Q (Stone, IAEA, INDC(NDS)-0833, 2021). A site's number counts its element's sites in the structure's order.", "Spin–orbit coupling is left out, which can move the gradients at and beside Hf and W. In our tests it moved some heavy elements' by next to nothing, and Bi's in Bi₂Se₃ by over half.", "At W, Fe1, Fe2 and Fe3, a coarser mesh of k-points may change the gradient by up to a quarter, or by 0.04 × 10²¹ V/m² where it is small.", "We haven't compared a gradient at W with measurement, so the known error doesn't cover it.", "The gradients are those of the magnetic state, whose order, uneven filling of the orbitals or slight distortion can give a site a gradient or an asymmetry that the structure's symmetry forbids. Where it makes a site's atoms differ, the largest is given. An NQR line leaves out the hyperfine field of that order, which would split it.", "The remaining notes are on the crystal's structure and ground state.", "r²SCAN puts the magnetic metals Cr, Fe and Co too low in energy beside many of their compounds, so one that has been made can seem unstable, most of all where that element is among its competing phases.", "r²SCAN can give a metal moments that are too large, or that the real one lacks, and can choose the wrong order."], "caution": "Some of these results are doubtful; see the notes after them.", "values": {"sites": {"Hf": {"Vzz_1e21_V_per_m2": 19.2, "asymmetry": 0.0, "Vzz_axis": "along c", "isotope": "177Hf", "quadrupole_coupling_size_MHz": 1561, "highest_NQR_line_MHz": 334}, "W": {"Vzz_1e21_V_per_m2": 11.2, "asymmetry": 0.0}, "Fe1": {"Vzz_1e21_V_per_m2": -5.12, "asymmetry": 0.0}, "Fe2": {"Vzz_1e21_V_per_m2": -5.75, "asymmetry": 0.0}, "Fe3": {"Vzz_1e21_V_per_m2": -4.93, "asymmetry": 0.97}}}, "structure": {"cell": {"a": 4.81, "c": 23.569}, "sites": [["Hf", "3a", 0, 0, 0], ["W", "6c", 0, 0, 0.1477], ["Fe", "3b", 0, 0, 0.5], ["Fe", "6c", 0, 0, 0.3332], ["Fe", "18h", 0.1654, 0.8346, 0.2481]], "relaxed_in": "r²SCAN", "starting_structure": "a calculated one from the Alexandria database"}, "ground_state": {"method": "r²SCAN", "program": "dft", "energy_above_hull_meV_per_atom": 139, "magnetic_order": "ferromagnetic"}, "notes_on_the_results": {"notes": ["Where the asymmetry is near 1, Vzz's sign and axis say little."]}, "run_times": {"this_property": ["r²SCAN single point with electric field gradients, 2 runs (12 atoms, spin-polarised): 56 s (500 k-points) and 93 s (1,323 k-points) on 16 vCPUs (Intel Xeon)."]}}